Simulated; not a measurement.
{"formula": "Ba3CeScS6", "space_group": "R-3c", "property": "refractive index and optical absorption", "method": {"name": "r²SCAN+rVV10 by independent particles, moved to HSE06's gap, without excitons, local fields, phonons or spin–orbit coupling", "program": "dft", "known_error": "We have no test on magnets, and in our tests on 54 other crystals with direct gaps over 1.2 eV, it missed the refractive index measured below the gap by 3% on average."}, "notes": ["Spin–orbit coupling, which is left out, splits a partly filled f shell, and may change the gap and this spectrum markedly.", "The onsets share the error of HSE06's gap. We have no test on such magnets, and in our tests on 44 magnetic insulators of 3d metals HSE06 missed the measured gap by 0.7 eV on average.", "The remaining notes are on the crystal's structure and ground state.", "r²SCAN leaves the 4f electron of trivalent Ce at the Fermi level, which can make an insulator a metal. A partly filled 4f shell has several states in r²SCAN, and a calculation can end in one that is up to 0.1 eV per atom above the lowest.", "Beside the open 4f shell of trivalent Ce, Eu or Yb, the gap in r²SCAN+rVV10 usually opens at the 4f levels, and was 4 to 8 times too narrow in our tests on five oxides.", "r²SCAN+rVV10 can choose the wrong magnetic order, or give one to a crystal that really has none."], "caution": "Some of these results are doubtful; see the notes after them.", "values": {"refractive_index_at_long_wavelengths": 2.18, "electronic_permittivity": 4.75, "refractive_index_at_589_nm": 2.27, "refractive_index_at_589_nm_by_polarisation": {"across c": 2.2, "along c": 2.4}, "birefringence_at_long_wavelengths": 0.124, "birefringence_at_589_nm": 0.195, "abbe_number": 11, "onset_of_direct_absorption_at_1_per_μm_eV": 2.75, "onset_above_band_gap_eV": 0.04, "onset_of_direct_absorption_at_10_per_μm_eV": 2.76, "direct_absorption_at_589_nm_per_μm": 0, "efficiency_of_an_ideal_solar_cell_0.5_μm_thick_by_direct_absorption_percent": 5.6}, "structure": {"cell": {"a": 12.092, "c": 14.082}, "sites": [["Ba", "18e", 0.3754, 0, 0.25], ["Ce", "6a", 0, 0, 0.25], ["Sc", "6b", 0, 0, 0], ["S", "36f", 0.0242, 0.1821, 0.3885]], "relaxed_in": "r²SCAN+rVV10", "starting_structure": "a guess, made by putting other elements into another crystal's structure, and relaxing or resizing it with learned potentials"}, "ground_state": {"method": "r²SCAN+rVV10", "program": "dft", "energy_above_hull_meV_per_atom": 0, "magnetic_order": "antiferromagnetic"}, "notes_on_the_results": {"notes": ["Every transition is moved up by 2.07 eV, which makes the least direct gap 2.75 eV, as in HSE06. The band gap in HSE06 is 2.71 eV, and without phonons nothing is absorbed between the two.", "The transition across r²SCAN+rVV10's least direct gap is weak: its Kane energy 2|p|²/m is 0.04 eV, as a mean over polarisations (0.00 across c and 0.13 along c). The first transition at that point whose mean Kane energy is 1 eV or more lies 2.67 eV higher. But absorption is strong just above that gap, so the transition across the least direct gap doesn't describe the edge.", "Some polarisation reaches 1 per μm at 2.75 eV, and at 3.10 eV all of them do, a spread of 0.35 eV. By axis, it is first reached at 3.09 eV across c and 2.75 eV along c. In between, the strongest absorption falls back to 1.2 per μm, at 3.06 eV.", "Up to 10 eV, the mean ε₂, smoothed by 0.1 eV, has a peak of 8.3 at 8.5 eV.", "Sunlight (AM1.5G) offers 3.9 mA/cm² above the band gap of 2.71 eV, of which a film 500 nm thick on a mirror, with no reflection at its front, absorbs 2.5. With only the radiative loss of a perfect absorber with that gap, a film's efficiency would be 5.6%. That is as uncertain as the absorption near the edge.", "The shift exceeds the gap that it corrects, so the strength of the absorption near the edge is uncertain. Where that absorption is strong, the index is uncertain too, even at long wavelengths. In a magnet one shift for all transitions is crude, and those within an ion's own shell, which colour many such crystals, are missing. r²SCAN+rVV10 misplaces the f levels of Ce, so the transitions from or to them are unreliable."]}, "run_times": {"this_property": ["HSE06 single point with band energies (44 atoms, 4 k-points, bands at 7 k-points, spin-polarised): 35 min on 32 vCPUs (Intel Xeon).", "r²SCAN+rVV10 single point with independent-particle optics (44 atoms, 40 k-points, 339 empty bands, k·p interpolation between the k-points, spin-polarised): 3.3 h on 32 vCPUs (Intel Xeon).", "r²SCAN+rVV10 single point with independent-particle optics (44 atoms, 40 k-points, 1 k-point for the optics, 194 empty bands, spin-polarised): 5.4 min on 16 vCPUs (AMD EPYC).", "Together these used 127 vCPU-hours."]}}